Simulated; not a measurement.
{"formula": "Ti2Fe2IrPtGa2", "space_group": "P-4m2", "property": "magnetic moments under pressure", "method": {"name": "r²SCAN, from cells of slightly less and more volume with the shape and atoms relaxed, at 0 K", "program": "dft", "known_error": "In our tests of r²SCAN on three strongly magnetic metals, the net moment's fall with pressure was within 12% of the measured one in two of them, but three times too small in YFe₂, and in 29 crystals whose d ln m/d ln V was 1 or more, another meta-GGA found no magnetic order in half, and typically differed by a factor of two in the rest."}, "notes": ["The values leave out spin–orbit coupling.", "The remaining notes are on the crystal's structure and ground state.", "r²SCAN puts the magnetic metals Cr, Fe and Co too low in energy beside many of their compounds, so one that has been made can seem unstable, most of all where that element is among its competing phases.", "r²SCAN can give a metal moments that are too large, or that the real one lacks, and can choose the wrong order."], "caution": "The crystal's structure or ground state is in some doubt; see the notes after the results.", "structure": {"cell": {"a": 4.234, "c": 6.121}, "sites": [["Ti", "2g", 0, 0.5, 0.2451], ["Fe", "1a", 0, 0, 0], ["Fe", "1c", 0.5, 0.5, 0.5], ["Ir", "1b", 0.5, 0.5, 0], ["Pt", "1d", 0, 0, 0.5], ["Ga", "2g", 0, 0.5, 0.751]], "relaxed_in": "r²SCAN", "starting_structure": "a calculated one from the Open Quantum Materials Database"}, "values": {"log_moment_slope_with_log_volume": 2.99, "hydrostatic_bulk_modulus_GPa": 181}, "ground_state": {"method": "r²SCAN", "program": "dft", "energy_above_hull_meV_per_atom": 56, "magnetic_order": "antiferromagnetic"}, "notes_on_the_results": {"notes": ["With 2% less and more volume (steps of 0.02 in ln V), and the shape and atoms relaxed, in the same magnetic order, the pressure changes by +3.80 and −3.42 GPa, which is a bulk modulus of 181 GPa. Each 1% of volume changes a by 0.34% and c by 0.33%.", "The integral of the spin density's size, which is 0.60 μB per atom, changes by −5.98% when squeezed and by +5.98% when stretched, so d ln m/d ln V is 2.99.", "The remaining notes are on the crystal's structure and ground state.", "In its magnetic order, a distortion shifts atoms by up to 0.02 Å, which is averaged out in the structure that is given."]}, "run_times": {"this_property": ["r²SCAN relaxation in a fixed cell, 6 runs (32 atoms, 200 k-points, spin-polarised): from 3.4 min (3 steps) to 5.7 min (4 steps) on 16 vCPUs (AMD EPYC), summing to 28 min."]}}